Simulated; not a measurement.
{"film": "amorphous In–Ga–Zn oxide (In:Ga:Zn = 2:1:2)", "defect": "one H in an oxygen vacancy", "method": "Plane-wave PAW DFT in VASP 6.6.1, with the potentials In_d, Ga_d_GW, Zn, O and H, at 450 eV, in a periodic amorphous cell of about 72 metal atoms, made self-consistent at the one k-point (¼, ¼, ¼). Each run begins with a rough one in PBEsol, which in a charged cell gives a BRMIX warning, as it starts from neutral atoms. Every run is a single point at a structure that r²SCAN relaxed in our DFT code, in a cell that a learned potential had quenched. A defect's structure is a minimum from a search about one site. It needn't be the lowest there, nor its charge the stable one. The cell has one defect for about 100 O, and a uniform background cancels any charge. Its O are matched to the perfect film's by the least movement, which also names any vacant site, and a distance from the defect is from the nearest of that site and its H. r²SCAN and LAK are meta-GGAs, and HSE06 is a screened hybrid. A shift is a core electron's binding energy, as XPS sees it, less its element's mean in the perfect cell. An initial-state shift has no hole, and is that of the depth of r²SCAN's 1s level, for the metals too. A shift with the hole comes from the cost in total energy of taking an electron from one atom's O 1s, In 3d, Ga 2p or Zn 2p shell and out of the cell, while the valence electrons relax, without spin, and the atoms and the other core electrons are held. That cost less the 1s level's depth is set against its mean over eight O, or two atoms of that metal, drawn at random from the perfect cell, and the difference is added to the initial-state shift. A defect's cell is aligned with the perfect one on the levels of the half of the atoms that lie furthest from the defect. The atoms described are any hydroxyl's O, the nearest metal to any H on metal and, where electrons are trapped, the nearby metal or pair of metals whose spheres gain most s electrons in r²SCAN. Beside an H, those must also match the metals that hold the electrons in our DFT code. If that leaves no O or no metal, the most changed one is added, which is that within 4 Å whose 1s level the defect moves most, up or down. In, Ga and Zn count as bonded to O within 2.65, 2.35 and 2.5 Å, and to H within 2.45, 2.2 and 2.25, and H to O within 1.3.", "film's_making": "The film is modelled by 7 cubic, periodic and stoichiometric cells of 161 atoms, with no surface and no hydrogen of their own. A learned potential cooled each from a melt, at 10 K/ps from 1,900 to 700 K, at no pressure. 1 more of this film's cells was dropped for beginning to crystallise. r²SCAN relaxed the cells to zero pressure, though a cube keeps a shear stress of about 1 GPa, and aged them: it put a vacancy (neutral, and +2) or a proton at each O, or a hydride beside each metal atom, relaxed, undid that and relaxed again, and kept any form that was over 0.04 eV lower with no O–O or metal–metal bond. A wider search can still find lower ones. A sputtered or ALD film isn't made so, and its structure may differ.", "known_errors": "An initial-state shift can have the wrong sign beside a defect: in our first 450 or so defects, r²SCAN's hole added 0.4 to 1.0 eV at a hydroxyl, and took 0.3 to 1.0 eV from a metal with trapped electrons, 0.2 ± 0.1 from a hydride's metal and 0.1 ± 0.2 from an O beside a vacancy. Beside a charged defect that was alone, with no free carriers, the shifts would be roughly 0.2 eV higher for each positive charge and lower for each negative one, which can be 100% of them, and that isn't added. The few drawn atoms leave the zero of the shifts with a hole unsure by about 0.04 eV, or 8% of a shift of 0.5 eV. In five defects' cells, a cutoff of 600 eV or four k-points moved r²SCAN's shifts by at most 0.01 eV, or 2% of their mean size. Between gases, such shifts were within about 5% of those of PySCF with all electrons, though each metal had only two or three gases. No larger cell was tried, and no second code has repeated a film.", "lab_check": "Against hydroxyls' measured O 1s shifts in eight crystalline hydroxides and oxyhydroxides, r²SCAN's were 14% (0.16 eV) off on average, mostly too small, which passes our bar of 25%. LAK's and HSE06's were 12% off. In amorphous InGaZnO₄, ZnGa₂O₄ and ZnAl₂O₄, seven separations of O 1s from a metal's line, less the same in that metal's own oxide, were 92% (0.23 eV) off in r²SCAN, which misses that bar, though the sources themselves scatter by 0.1 to 0.3 eV. The shifts of metal–metal bonds in GaSe and InSe had the right sign and were 33% too small, but are too few for a test. No shift at a vacancy or a hydride was checked.", "series": "XPS shifts: single H atoms in oxygen vacancies in amorphous In–Ga–Zn oxide (In:Ga:Zn = 2:1:2)", "cell": {"name": "cell 5, site 159", "atoms_with_no_defect": "In28 Ga14 Zn28 O91", "side_Å": 12.76, "film's_density_g/cm³": 6.03}, "charge": "+1", "hydrogen_is": "H on metal", "metals_about_the_vacant_site_in_the_perfect_film": "GaZn3", "atoms_within_4_Å_of_the_defect_or_described_below,_by_their_numbers_in_this_cell,_xyz_in_Å": "the vacant site: 0.08 -0.91 -0.55; H 160: 0.00 0.00 0.00; Zn 64: 0.28 -0.31 1.60; Zn 49: -1.27 0.51 -0.95; Ga 29: -0.97 -2.63 -1.69; O 75: -1.76 -0.98 -2.21; O 95: 2.23 -0.58 1.27; Zn 55: 2.76 -1.08 -0.54; O 96: -0.33 2.06 -1.83; O 120: -2.30 -1.27 0.96; O 89: 0.44 -3.69 -0.72; O 100: 1.16 -0.22 -3.21; O 150: -1.84 1.67 1.81; O 110: -0.05 -2.17 2.32; Zn 62: 0.79 -3.56 1.20; O 117: -0.10 -2.60 -3.33; O 144: 2.99 0.93 -0.91; O 99: -3.12 1.05 -0.72; In 17: 1.71 1.64 -2.47; O 158: 0.41 0.41 3.44; O 94: 2.92 -2.45 -1.89; In 8: 3.11 1.37 1.16; In 24: -0.65 -0.58 -4.12; O 116: 1.69 2.84 1.67; Zn 56: 1.96 -2.06 -3.55; O 146: -2.51 -3.50 -1.25; In 3: -3.53 0.44 1.28; Ga 36: -1.88 -1.96 2.73", "atoms": [{"line": "O 1s of atom 89", "is": "the most changed O within 4 Å", "neighbours_(and_how_many_O_each_metal_has)": "Zn at 1.95 Å (4 O), Ga at 2.02 Å (4 O), In at 2.18 Å (5 O), Zn at 2.23 Å (4 O)", "from_the_defect_Å": 2.81, "in_the_perfect_film": "Zn at 1.91 Å (4 O), Zn at 2.03 Å (4 O), In at 2.09 Å (5 O), Ga at 2.33 Å (5 O)", "moved_from_there_Å": 0.28, "initial-state_shift_in_r²SCAN_eV": 0.89, "of_which_the_change_from_the_perfect_film_eV": 0.57, "shift_with_the_hole_eV": {"r²SCAN": 0.74, "LAK": 0.77, "HSE06": 0.78}}, {"line": "Zn 2p of atom 64", "is": "the nearest metal to an H on metal", "neighbours": "O at 1.98, 2.00 and 2.02 Å; H at 1.65 Å; nearest metal Ga at 2.94 Å", "from_the_defect_Å": 1.65, "in_the_perfect_film": "O at 2.01, 2.02, 2.03, 2.05 and 2.40 Å; nearest metal Ga at 2.79 Å", "moved_from_there_Å": 0.38, "initial-state_shift_in_r²SCAN_eV": 0.36, "of_which_the_change_from_the_perfect_film_eV": 0.59, "shift_with_the_hole_eV": {"r²SCAN": 0.13, "LAK": 0.1, "HSE06": 0.11}}], "other_atoms_within_4_Å": {"columns": "the atom (and its neighbours), its distance from the defect in Å, its initial-state shift in r²SCAN, and the change in that from the perfect film, in eV", "rows": ["Zn 49 (3 O and 1 H, was 4 O) 1.67 0.11 0.26", "Ga 29 (4 O, was 5 O) 2.32 0.40 0.51", "O 75 (InGaZn2) 2.48 -0.04 0.45", "O 95 (InZn3) 2.63 0.09 0.27", "Zn 55 (4 O) 2.69 0.69 0.52", "O 96 (InZn3) 2.78 0.11 -0.07", "O 120 (In2Ga, was In2GaZn) 2.80 -0.67 -0.03", "O 100 (In2Zn2) 2.96 -0.66 -0.03", "O 150 (In3) 3.07 -0.32 0.06", "O 110 (GaZn3) 3.14 -0.05 0.30", "Zn 62 (4 O) 3.26 0.14 0.29", "O 117 (InGaZn2) 3.26 -0.08 0.08", "O 144 (In3Zn) 3.26 0.63 0.16", "O 99 (In2Zn2) 3.37 -0.38 0.00", "In 17 (5 O) 3.42 0.27 0.03", "O 158 (In2Zn2, was InZn2) 3.49 -0.11 0.37", "O 94 (Zn4) 3.50 0.38 0.23", "In 8 (5 O) 3.60 0.21 0.10", "In 24 (6 O) 3.66 -0.39 -0.01", "O 116 (In2Ga) 3.70 0.11 0.04", "Zn 56 (5 O) 3.73 -0.46 0.03", "O 146 (InGaZn) 3.73 -0.27 -0.01", "In 3 (7 O) 3.79 -0.01 0.04", "Ga 36 (5 O) 3.85 -0.13 0.05"]}, "initial-state_shifts_in_r²SCAN_of_the_cell's_90_O": {"mean_change_from_the_perfect_film_of_the_15_within_4_Å_eV": 0.16, "greatest_eV": {"here": 1.18, "at_the_same_sites_in_the_perfect_film": 1.16}, "number_over_+0.8_eV": {"here": 5, "at_the_same_sites_in_the_perfect_film": 4}}, "rough_addition_to_the_shifts_beside_the_defect_if_it_were_alone,_with_no_background_or_free_carriers,_as_a_point_charge_in_the_film's_calculated_static_permittivity_eV": 0.2, "mean_seconds_for_one_hole_on_16_vCPUs,_with_the_last_two_starting_from_r²SCAN's_orbitals": {"the start in PBEsol": 208, "r²SCAN": 342, "LAK": 445, "HSE06": 2309}, "run_times": ["r²SCAN ground state, with core levels and field gradients, in VASP, 2 runs (161 atoms): 564 to 856 s each on 16 vCPUs (AMD EPYC, Intel Xeon).", "single points with a core hole in r²SCAN, then LAK, then HSE06, in VASP, 2 runs (161 atoms): 3,162 to 3,453 s each on 16 vCPUs (Intel Xeon).", "LAK ground state, with core levels and field gradients, in VASP (161 atoms): 747 s on 16 vCPUs (AMD EPYC).", "HSE06 ground state, with core levels and field gradients, in VASP (161 atoms): 2,524 s on 16 vCPUs (Intel Xeon)."]}